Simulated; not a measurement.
{"formula": "Ag2CdSiSe2S2", "space_group": "C2", "property": "a calculation that gave no result", "of": {"calculation": "a search for hops corrected by DFT", "settings": {"ion": "Ag", "by": "interstitial", "directions": 3}}, "method": {"name": "a search for hops corrected by DFT, for the crystal as relaxed in r²SCAN", "program": "UPET 0.3.1, and the DFT code"}, "notes": ["The remaining notes are on the crystal's structure and ground state.", "r²SCAN puts Cu's and Ag's filled d levels too high, so such a compound's gap is typically 0.6 to 1.1 eV too narrow, and can close."], "structure": {"cell": {"a": 13.061, "b": 5.675, "c": 5.685, "beta": 115.06}, "sites": [["Ag", "4c", 0.2498, 0, 0.2875], ["Cd", "2a", 0, 0.5184, 0], ["Si", "2b", 0, 0.0255, 0.5], ["Se", "4c", 0.1207, 0.7959, 0.8344], ["S", "4c", 0.1065, 0.2337, 0.3819]], "relaxed_in": "r²SCAN", "starting_structure": "a calculated one from the Open Quantum Materials Database"}, "ground_state": {"method": "r²SCAN", "program": "dft", "energy_above_hull_meV_per_atom": 33, "magnetic_order": "none"}, "notes_on_the_results": {"notes": ["No barrier is given for interstitial Ag in all three directions, since one candidate hop's saddle wasn't reached or wasn't sought, and the learned potential's rough energy halfway along it, 0.17 eV in this supercell, leaves open that this hop gives a lower path, once 0.13 eV is allowed for that energy's error. The search ran in the learned potential PET-MAD, in a supercell of 48 atoms that repeats every 10.8 Å, with the crystal's lattice held. The interstitial is made by adding Ag⁺, against a uniform background charge. As the potential relaxes it in this supercell, without DFT, the interstitial can rest in several forms. Form A is at (0.50, 0.00, 0.35), with 1 S at 2.39 Å, 1 Se at 2.49 Å and 1 Cd at 2.76 Å (1 atom of Cd has moved 1.0 Å). Form B, which is 0.01 eV higher, is at (0.33, 0.80, 0.08), with 3 Se at 2.69 to 2.87 Å, 3 S at 2.93 to 3.41 Å, 1 Cd at 3.02 Å, 1 Si at 3.03 Å and 2 Ag at 2.77 Å. Form C, which is 0.05 eV higher, is a pair of Ag atoms 2.76 Å apart that share one Ag site. Form D, which is 0.07 eV higher, is at (0.00, 0.54, 0.50), with 2 S at 2.60 Å, 2 Se at 2.64 Å, 2 Si at 2.93 to 3.00 Å and 2 Ag at 2.88 Å. In r²SCAN, form B is the lowest, and form C is 0.05 eV higher, form A is 0.15 eV higher and form D is 0.18 eV higher. Energies are counted from the interstitial's lowest form, and the potential's values, in the same supercell, are in brackets. Those values, all of the potential's other figures below and the lengths of the hops come from structures that the potential relaxed and DFT didn't. The interstitial's hops calculated in r²SCAN are one from form B to form C, in which 2 atoms move together, by 1.09 and 0.81 Å, with its saddle at 0.03 eV (0.07); one from form B to form B, in which 2 atoms move, but not in step, by 2.53 and 2.24 Å, at 0.10 eV (0.11); one from form A to form D, of 0.91 Å, at 0.15 eV (0.14); one from form C to form C, in which 3 atoms move, but not in step, by 4.15, 1.09 and 1.09 Å, at 0.20 eV (0.18); one from form B to form C, in which 3 atoms move together, by 3.11, 2.53 and 1.86 Å, at 0.20 eV (0.18); one from form B to form C, in which 3 atoms move together, by 3.21, 2.53 and 1.86 Å, at 0.21 eV (0.18); one from form B to form D, in which 2 atoms move together, by 2.98 and 2.53 Å, at 0.21 eV (0.17); one from form B to form A, in which 2 atoms move together, by 3.10 and 2.53 Å, at 0.22 eV (0.16); one from form B to form B, of 3.45 Å, at 0.23 eV (0.18). The potential's own energies, on structures that it relaxed and DFT didn't, give 0.18 eV in this supercell. Taken as they stand, DFT's give a path in all three directions at 0.20 eV. That figure is at best an upper limit, and doesn't count as a value. In the supercell the potential has 0.19 eV for the saddle that limits its own easiest path, and on the same structures, with no atom moved, a second potential, PET-OMat, has 0.10 eV."]}, "run_times": {"this_calculation": ["The learned potential PET-MAD, relaxations and nudged elastic bands for an interstitial's hops, then single points of the smaller cell in PET-OMat (49 atoms, at least 32 paths, minima and saddles relaxed again with 289 atoms): 34 min on 16 vCPUs (Intel Xeon).", "The learned potential PET-MAD, finite-difference Hessian to precondition DFT's steps, 13 runs (49 atoms): 33 to 45 s each on 4 vCPUs (AMD EPYC), summing to 8.6 min.", "r²SCAN single point, 26 runs (49 atoms, 1 k-point, charged cell): 17 to 28 s each on 4 vCPUs (AMD EPYC), summing to 10 min.", "Together these used 10 vCPU-hours."]}}